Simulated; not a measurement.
{"material": "amorphous Si₀.₉Ga₀.₁O₁.₄₂N₀.₃₅ on Ga₂AsSb", "family": "amorphous insulators on silicon, germanium and other cubic channels", "design": {"channel": "Ga2AsSb", "host": "Si", "guest": "Ga", "share": 0.1, "nitrogen": 0.2}, "what": "one cell of amorphous Si₀.₉Ga₀.₁O₁.₄₂N₀.₃₅", "formula": "Ga4N16O60Si39", "method": "Quenched from the melt with the learned potential PET-MAD, which also gave the vibrations, and relaxed with its cell in r²SCAN (our DFT code). The gap with vibrations is from one snapshot, so its difference from the gap at rest is noisy. A gap is at Γ. It passes over one filled level for every 20 anions, and up to as many empty ones that are spread over fewer than ten atoms. The optical permittivity is from r²SCAN in VASP.", "check_against_measurements": {"summary": "This method failed its check, against internal photoemission from one group on 12 channels and photoemission from seven groups on silicon. Between channels, a change in the insulator's conduction edge over the channel's valence edge was 0.68 eV off (root mean square), where 0.5 was allowed and predicting no change gives 0.70. A change of insulator was 0.69 eV off for electrons, against 0.64, and 0.87 for holes, against 0.92. Without silica, both were about twice as far off as predicting no change. Against internal photoemission, the conduction edges of insulators other than silica lay 0.5 eV too low on silicon, on average, and 0.5 eV too high on germanium. Barriers for holes were 0.7 eV too high on average, and Al₂O₃'s and HfO₂'s on silicon 0.9 to 2.3 eV too high. Nine of the alloy channels weren't compared, SiGe among them. The channel's gap, which the barrier for electrons subtracts, is unchecked, as are the density, the permittivity and the bonds.", "properties": {}}, "caveats": ["By our own rule, a cell is partly crystallised if its cations' strongest Bragg peak is over half a perfect crystal's. Glassy ones have 0.15 to 0.4 of it, and some lie between.", "The hybrid's gaps of these glasses can miss those of real films by about 2 eV either way. Silica's is 9.9 eV against a measured 8.9 (Afanas'ev and Stesmans, 2000)."], "quench_ps": 13.8, "partly_crystallised": false, "density_g_cm3": 2.669, "optical_permittivity_zz": 2.601, "gap_ev": {"r2scan": 5.223, "hse06": 6.268, "dielectric_dependent_pbe0": 8.321, "dielectric_dependent_pbe0_with_vibrations": 6.789}, "cations": {"Ga": {"anions_around": 3.25, "median_bond_angstrom": 1.866}, "Si": {"anions_around": 4.0, "median_bond_angstrom": 1.635}}, "largest_force_left_ev_angstrom": 0.035, "structure_from_learned_potential": {"lattice_angstrom": [[11.717, 0.0, 0.0], [0.0, 11.717, 0.0], [0.0, 0.0, 11.717]], "sites_fractional": [["O", 0.2329, 0.1837, 0.5211], ["Si", 0.2871, 0.7995, 0.155], ["O", 0.2831, 0.5066, 0.0496], ["O", 0.7232, 0.9299, 0.7328], ["Si", 0.8749, 0.5176, 0.2482], ["O", 0.1982, 0.3501, 0.9039], ["Si", 0.8172, 0.5097, 0.6554], ["O", 0.6974, 0.6763, 0.4703], ["O", 0.5065, 0.8048, 0.4034], ["Ga", 0.055, 0.5863, 0.7573], ["O", 0.38, 0.7214, 0.082], ["O", 0.432, 0.969, 0.5356], ["N", 0.1936, 0.2288, 0.3135], ["O", 0.7964, 0.8388, 0.3535], ["O", 0.2254, 0.0994, 0.1105], ["O", 0.3382, 0.9903, 0.9363], ["N", 0.701, 0.2653, 0.4749], ["O", 0.0683, 0.4069, 0.7142], ["Si", 0.7101, 0.1839, 0.6028], ["Si", 0.729, 0.3484, 0.8209], ["O", 0.2865, 0.3973, 0.6677], ["O", 0.7738, 0.2804, 0.9318], ["O", 0.8798, 0.8512, 0.5991], ["O", 0.681, 0.5394, 0.6351], ["O", 0.1452, 0.3789, 0.4916], ["Si", 0.6102, 0.5867, 0.5258], ["Si", 0.4409, 0.4867, 0.3574], ["O", 0.1422, 0.6338, 0.4344], ["Si", 0.2811, 0.1898, 0.1982], ["Ga", 0.906, 0.002, 0.0917], ["O", 0.0657, 0.5053, 0.0005], ["Si", 0.494, 0.7356, 0.0051], ["O", 0.3635, 0.3803, 0.4065], ["Ga", 0.6014, 0.1526, 0.4203], ["Si", 0.3809, 0.424, 0.1065], ["O", 0.9646, 0.949, 0.2297], ["N", 0.1449, 0.2189, 0.7084], ["Si", 0.0109, 0.0084, 0.8682], ["O", 0.2389, 0.0032, 0.4004], ["Si", 0.804, 0.7089, 0.391], ["O", 0.2273, 0.9905, 0.6178], ["N", 0.0164, 0.5637, 0.2407], ["O", 0.4978, 0.6583, 0.5658], ["Si", 0.472, 0.0563, 0.6516], ["O", 0.5622, 0.4942, 0.4296], ["Si", 0.8342, 0.9465, 0.276], ["O", 0.8481, 0.4389, 0.5396], ["Si", 0.1318, 0.8298, 0.7543], ["N", 0.3579, 0.8991, 0.2252], ["Si", 0.303, 0.5219, 0.7295], ["Si", 0.1462, 0.5992, 0.298], ["O", 0.9223, 0.251, 0.4496], ["O", 0.0806, 0.7545, 0.8624], ["O", 0.0398, 0.0778, 0.4504], ["N", 0.2997, 0.7905, 0.5033], ["Si", 0.0993, 0.3045, 0.8185], ["Si", 0.2926, 0.9343, 0.5069], ["O", 0.7959, 0.6231, 0.2856], ["O", 0.4529, 0.7957, 0.8872], ["O", 0.1296, 0.0611, 0.9203], ["O", 0.8323, 0.406, 0.3176], ["O", 0.7121, 0.2539, 0.7203], ["Si", 0.1651, 0.3458, 0.6242], ["Si", 0.5129, 0.4923, 0.9023], ["O", 0.3701, 0.1434, 0.6871], ["N", 0.5821, 0.1179, 0.5879], ["O", 0.9907, 0.29, 0.8961], ["Si", 0.2209, 0.0027, 0.0117], ["O", 0.5953, 0.8088, 0.0639], ["O", 0.8675, 0.5106, 0.1078], ["Si", 0.1923, 0.4828, 0.9494], ["Si", 0.0587, 0.8091, 0.9961], ["Si", 0.7747, 0.9428, 0.6079], ["N", 0.7599, 0.9575, 0.154], ["N", 0.5524, 0.0219, 0.3479], ["O", 0.2072, 0.4723, 0.2944], ["O", 0.2669, 0.8461, 0.7759], ["O", 0.8251, 0.4348, 0.7707], ["O", 0.3162, 0.307, 0.1365], ["Si", 0.4212, 0.7158, 0.4639], ["Si", 0.9469, 0.7304, 0.5928], ["O", 0.4223, 0.5181, 0.7981], ["Si", 0.3809, 0.9003, 0.8398], ["Si", 0.554, 0.9235, 0.451], ["O", 0.2774, 0.6055, 0.6202], ["N", 0.1991, 0.5608, 0.8252], ["O", 0.468, 0.4059, 0.0013], ["Si", 0.9928, 0.5734, 0.0951], ["O", 0.9135, 0.158, 0.0693], ["N", 0.0944, 0.7466, 0.6332], ["N", 0.9152, 0.618, 0.6829], ["O", 0.8255, 0.0593, 0.361], ["N", 0.1834, 0.8639, 0.0556], ["O", 0.0528, 0.9432, 0.7517], ["O", 0.9969, 0.7058, 0.0611], ["N", 0.9623, 0.9142, 0.9674], ["Si", 0.4499, 0.0052, 0.2326], ["Si", 0.9052, 0.114, 0.4604], ["Ga", 0.7724, 0.9997, 0.856], ["Si", 0.2002, 0.692, 0.5442], ["N", 0.8971, 0.0966, 0.8463], ["O", 0.5435, 0.6114, 0.9646], ["O", 0.5326, 0.0166, 0.1229], ["O", 0.9217, 0.6883, 0.4633], ["N", 0.8212, 0.0822, 0.5808], ["O", 0.3948, 0.1339, 0.2504], ["O", 0.6655, 0.9063, 0.5271], ["Si", 0.1662, 0.1224, 0.4129], ["Si", 0.239, 0.1275, 0.6485], ["O", 0.6178, 0.423, 0.8471], ["O", 0.2089, 0.6996, 0.2249], ["Si", 0.8209, 0.3444, 0.4412], ["Si", 0.226, 0.3623, 0.3763], ["Si", 0.6398, 0.9427, 0.0773], ["Si", 0.8911, 0.2063, 0.9442], ["O", 0.66, 0.9972, 0.9521], ["O", 0.3837, 0.6123, 0.3807], ["O", 0.4688, 0.963, 0.7517], ["O", 0.4486, 0.4716, 0.2193]]}, "structure_after_r2scan": {"lattice_angstrom": [[11.544, -0.182, -0.247], [-0.182, 11.74, -0.101], [-0.247, -0.101, 11.752]], "sites_fractional": [["O", 0.2518, 0.1801, 0.518], ["Si", 0.2833, 0.7972, 0.1537], ["O", 0.28, 0.5041, 0.0515], ["O", 0.7342, 0.9151, 0.7306], ["Si", 0.8686, 0.5152, 0.2454], ["O", 0.1972, 0.3512, 0.8981], ["Si", 0.8175, 0.5153, 0.6593], ["O", 0.6994, 0.6817, 0.4687], ["O", 0.5017, 0.8076, 0.3997], ["Ga", 0.0524, 0.6064, 0.767], ["O", 0.3732, 0.718, 0.0823], ["O", 0.4334, 0.9683, 0.539], ["N", 0.1942, 0.2232, 0.3109], ["O", 0.8026, 0.8352, 0.3431], ["O", 0.2203, 0.0928, 0.1133], ["O", 0.3427, 0.9879, 0.9454], ["N", 0.7012, 0.2658, 0.479], ["O", 0.0647, 0.3985, 0.7039], ["Si", 0.7161, 0.1872, 0.6077], ["Si", 0.7334, 0.3572, 0.826], ["O", 0.2857, 0.4036, 0.6661], ["O", 0.7788, 0.2838, 0.9329], ["O", 0.8849, 0.8564, 0.5863], ["O", 0.6808, 0.5447, 0.6355], ["O", 0.1445, 0.3695, 0.4858], ["Si", 0.6116, 0.5931, 0.5255], ["Si", 0.4397, 0.4878, 0.3555], ["O", 0.1415, 0.6271, 0.4343], ["Si", 0.2803, 0.1883, 0.1977], ["Ga", 0.9141, 0.0069, 0.0934], ["O", 0.0585, 0.4999, 0.999], ["Si", 0.4911, 0.7337, 0.0137], ["O", 0.3626, 0.3811, 0.4032], ["Ga", 0.5937, 0.1564, 0.4263], ["Si", 0.3783, 0.4211, 0.1046], ["O", 0.9753, 0.9552, 0.232], ["N", 0.1495, 0.2161, 0.6996], ["Si", 0.0067, 0.0075, 0.866], ["O", 0.2363, 0.9981, 0.3976], ["Si", 0.8026, 0.7077, 0.3846], ["O", 0.2272, 0.9893, 0.6152], ["N", 0.0102, 0.568, 0.2348], ["O", 0.5, 0.6637, 0.5638], ["Si", 0.4774, 0.0545, 0.6594], ["O", 0.5632, 0.4973, 0.4295], ["Si", 0.8435, 0.9481, 0.2766], ["O", 0.8482, 0.4421, 0.5461], ["Si", 0.131, 0.8377, 0.7489], ["N", 0.355, 0.9043, 0.2176], ["Si", 0.2991, 0.5261, 0.7341], ["Si", 0.1443, 0.5969, 0.297], ["O", 0.9234, 0.2552, 0.4574], ["O", 0.0739, 0.7582, 0.853], ["O", 0.0455, 0.0849, 0.4597], ["N", 0.299, 0.7894, 0.5015], ["Si", 0.0979, 0.3014, 0.8062], ["Si", 0.2907, 0.9325, 0.5058], ["O", 0.7865, 0.6168, 0.2818], ["O", 0.455, 0.7957, 0.8951], ["O", 0.1316, 0.0537, 0.9205], ["O", 0.8335, 0.4062, 0.3218], ["O", 0.7196, 0.2664, 0.7201], ["Si", 0.1634, 0.3448, 0.6196], ["Si", 0.5138, 0.4925, 0.9087], ["O", 0.3775, 0.1406, 0.6965], ["N", 0.586, 0.1169, 0.5944], ["O", 0.9907, 0.2829, 0.8823], ["Si", 0.2225, 0.9959, 0.0146], ["O", 0.5921, 0.8076, 0.0825], ["O", 0.8562, 0.5027, 0.1045], ["Si", 0.1857, 0.4808, 0.9487], ["Si", 0.0485, 0.8051, 0.9894], ["Si", 0.7807, 0.9446, 0.6088], ["N", 0.7675, 0.9635, 0.1534], ["N", 0.5485, 0.0247, 0.3512], ["O", 0.198, 0.4679, 0.2918], ["O", 0.2673, 0.8504, 0.7794], ["O", 0.8274, 0.4504, 0.78], ["O", 0.3099, 0.305, 0.134], ["Si", 0.4195, 0.7172, 0.4614], ["Si", 0.9465, 0.7345, 0.5872], ["O", 0.4217, 0.5224, 0.8044], ["Si", 0.3864, 0.9016, 0.8474], ["Si", 0.5519, 0.9268, 0.4513], ["O", 0.2758, 0.6122, 0.6283], ["N", 0.1948, 0.5615, 0.8284], ["O", 0.4647, 0.4037, 0.0015], ["Si", 0.9831, 0.5679, 0.0893], ["O", 0.9243, 0.1604, 0.0645], ["N", 0.0961, 0.7533, 0.6281], ["N", 0.9148, 0.628, 0.6814], ["O", 0.8328, 0.055, 0.3669], ["N", 0.177, 0.858, 0.0525], ["O", 0.0472, 0.9451, 0.7488], ["O", 0.9843, 0.6972, 0.0439], ["N", 0.9523, 0.9113, 0.9623], ["Si", 0.4517, 0.0094, 0.2293], ["Si", 0.9094, 0.1179, 0.4689], ["Ga", 0.7773, 0.9734, 0.8659], ["Si", 0.199, 0.6918, 0.5454], ["N", 0.8898, 0.0896, 0.8465], ["O", 0.5438, 0.6114, 0.9768], ["O", 0.5381, 0.0205, 0.1244], ["O", 0.923, 0.686, 0.4582], ["N", 0.8263, 0.0867, 0.5868], ["O", 0.4006, 0.1393, 0.2458], ["O", 0.6688, 0.9094, 0.5235], ["Si", 0.1716, 0.1202, 0.4121], ["Si", 0.2461, 0.128, 0.6455], ["O", 0.6202, 0.4269, 0.8549], ["O", 0.2077, 0.6978, 0.2259], ["Si", 0.8217, 0.3468, 0.4455], ["Si", 0.2228, 0.3594, 0.3722], ["Si", 0.6406, 0.9417, 0.0813], ["Si", 0.892, 0.2036, 0.939], ["O", 0.6565, 0.9764, 0.9501], ["O", 0.3803, 0.6106, 0.3781], ["O", 0.4735, 0.962, 0.7588], ["O", 0.4494, 0.4711, 0.2188]]}, "run_times": ["r²SCAN and HSE06 on the channel's crystal in our DFT code (8 atoms): 91 s on 16 vCPUs (AMD EPYC).", "melt, quench and vibrations of the glass with PET-MAD, 6 runs (119 atoms): 2,761 to 3,071 s each on 4 vCPUs (AMD EPYC).", "r²SCAN relaxation of the glass in our DFT code, 5 runs (119 atoms): 201 to 391 s each on 16 vCPUs (Intel Xeon).", "levels of the glass in our DFT code, once with HSE06 and twice with dielectric-dependent PBE0, 5 runs (119 atoms): 186 to 902 s each on 16 vCPUs (AMD EPYC, Intel Xeon).", "r²SCAN relaxation of the glass in our DFT code, with no result: 1,004 s on 16 vCPUs (Intel Xeon).", "melt and quench of the insulator on the channel with PET-MAD, 10 runs (265 atoms): 810 to 1,502 s each on 16 vCPUs (AMD EPYC, Intel Xeon).", "r²SCAN relaxation of the stack in our DFT code, 10 runs (265 atoms): 335 to 1,090 s each on 16 vCPUs (AMD EPYC, Intel Xeon)."]}